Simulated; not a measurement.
{"material": "amorphous P₂Si₂O₉ on Si", "family": "amorphous insulators on silicon, germanium and other cubic channels", "design": {"channel": "Si", "host": "P", "guest": "Si", "share": 0.5, "nitrogen": 0}, "what": "one cell of amorphous P₂Si₂O₉", "formula": "O81P18Si18", "method": "Quenched from the melt with the learned potential PET-MAD, which also gave the vibrations, and relaxed with its cell in r²SCAN (our DFT code). The gap with vibrations is from one snapshot, so its difference from the gap at rest is noisy. A gap is at Γ. It passes over one filled level for every 20 anions, and up to as many empty ones that are spread over fewer than ten atoms. The optical permittivity is from r²SCAN in VASP.", "check_against_measurements": {"summary": "This method failed its check, against internal photoemission from one group on 12 channels and photoemission from seven groups on silicon. Between channels, a change in the insulator's conduction edge over the channel's valence edge was 0.68 eV off (root mean square), where 0.5 was allowed and predicting no change gives 0.70. A change of insulator was 0.69 eV off for electrons, against 0.64, and 0.87 for holes, against 0.92. Without silica, both were about twice as far off as predicting no change. Against internal photoemission, the conduction edges of insulators other than silica lay 0.5 eV too low on silicon, on average, and 0.5 eV too high on germanium. Barriers for holes were 0.7 eV too high on average, and Al₂O₃'s and HfO₂'s on silicon 0.9 to 2.3 eV too high. Nine of the alloy channels weren't compared, SiGe among them. The channel's gap, which the barrier for electrons subtracts, is unchecked, as are the density, the permittivity and the bonds.", "properties": {}}, "caveats": ["By our own rule, a cell is partly crystallised if its cations' strongest Bragg peak is over half a perfect crystal's. Glassy ones have 0.15 to 0.4 of it, and some lie between.", "The hybrid's gaps of these glasses can miss those of real films by about 2 eV either way. Silica's is 9.9 eV against a measured 8.9 (Afanas'ev and Stesmans, 2000)."], "quench_ps": 13.8, "partly_crystallised": false, "density_g_cm3": 2.078, "optical_permittivity_zz": 2.052, "gap_ev": {"r2scan": 5.292, "hse06": 6.374, "dielectric_dependent_pbe0": 9.614, "dielectric_dependent_pbe0_with_vibrations": 9.051}, "cations": {"P": {"anions_around": 4.0, "median_bond_angstrom": 1.557}, "Si": {"anions_around": 4.111, "median_bond_angstrom": 1.626}}, "largest_force_left_ev_angstrom": 0.051, "structure_from_learned_potential": {"lattice_angstrom": [[12.324, 0.0, 0.0], [0.0, 12.324, 0.0], [0.0, 0.0, 12.324]], "sites_fractional": [["O", 0.4092, 0.3438, 0.8771], ["O", 0.0297, 0.3739, 0.9824], ["O", 0.2831, 0.672, 0.405], ["O", 0.0833, 0.7871, 0.3335], ["P", 0.1161, 0.9097, 0.3024], ["O", 0.5214, 0.2717, 0.6484], ["O", 0.1576, 0.8949, 0.1846], ["P", 0.2046, 0.5592, 0.1544], ["Si", 0.902, 0.3505, 0.9871], ["P", 0.4651, 0.6768, 0.5885], ["O", 0.2203, 0.8724, 0.9755], ["P", 0.0009, 0.7122, 0.3956], ["Si", 0.3352, 0.46, 0.5756], ["O", 0.2658, 0.6774, 0.1683], ["P", 0.7787, 0.8092, 0.4742], ["O", 0.2468, 0.8615, 0.5699], ["P", 0.1124, 0.1339, 0.5832], ["Si", 0.8007, 0.2127, 0.8163], ["Si", 0.1171, 0.2866, 0.9406], ["P", 0.8824, 0.7163, 0.2006], ["O", 0.1504, 0.0316, 0.5137], ["O", 0.1746, 0.5349, 0.2804], ["O", 0.7773, 0.137, 0.9292], ["O", 0.8185, 0.808, 0.2356], ["Si", 0.3139, 0.0679, 0.8091], ["Si", 0.3187, 0.8497, 0.6834], ["O", 0.6636, 0.42, 0.1998], ["O", 0.7936, 0.1791, 0.5164], ["O", 0.724, 0.5946, 0.9637], ["O", 0.2668, 0.0498, 0.0896], ["O", 0.3798, 0.5861, 0.6017], ["P", 0.806, 0.9179, 0.68], ["O", 0.2353, 0.4819, 0.492], ["O", 0.0349, 0.9913, 0.3228], ["O", 0.7181, 0.9826, 0.7271], ["O", 0.9694, 0.8007, 0.9544], ["Si", 0.4507, 0.2829, 0.9838], ["Si", 0.672, 0.1624, 0.468], ["O", 0.8838, 0.9922, 0.609], ["O", 0.533, 0.1849, 0.9463], ["O", 0.7752, 0.8192, 0.6062], ["O", 0.8802, 0.1702, 0.7205], ["O", 0.3351, 0.9732, 0.7206], ["O", 0.9324, 0.7716, 0.4759], ["O", 0.3085, 0.4005, 0.6877], ["P", 0.3831, 0.7309, 0.1515], ["O", 0.5771, 0.2299, 0.2003], ["O", 0.4562, 0.6772, 0.0781], ["O", 0.8845, 0.2386, 0.0636], ["O", 0.7368, 0.546, 0.7121], ["O", 0.3574, 0.2239, 0.0536], ["O", 0.1614, 0.216, 0.0427], ["O", 0.3979, 0.0419, 0.9084], ["Si", 0.9756, 0.8757, 0.8513], ["O", 0.5769, 0.6431, 0.6246], ["O", 0.186, 0.2259, 0.5837], ["O", 0.8409, 0.446, 0.05], ["O", 0.5171, 0.3649, 0.0621], ["O", 0.8794, 0.8581, 0.7638], ["O", 0.5427, 0.0143, 0.1949], ["O", 0.5308, 0.489, 0.7531], ["P", 0.5456, 0.348, 0.5517], ["P", 0.2582, 0.1754, 0.1159], ["O", 0.9966, 0.1573, 0.5386], ["P", 0.5227, 0.0673, 0.8976], ["O", 0.1967, 0.0559, 0.8652], ["O", 0.0875, 0.0765, 0.694], ["O", 0.7731, 0.9179, 0.4283], ["O", 0.4705, 0.71, 0.4659], ["O", 0.272, 0.474, 0.1085], ["O", 0.4254, 0.7399, 0.277], ["O", 0.0463, 0.2038, 0.8665], ["O", 0.2786, 0.776, 0.784], ["O", 0.3226, 0.1904, 0.7624], ["Si", 0.0276, 0.6871, 0.0143], ["Si", 0.1942, 0.572, 0.4041], ["Si", 0.2512, 0.9207, 0.0924], ["Si", 0.5933, 0.1614, 0.6866], ["O", 0.6118, 0.1038, 0.5705], ["O", 0.2481, 0.2001, 0.2302], ["P", 0.7722, 0.183, 0.047], ["Si", 0.6234, 0.1031, 0.2241], ["O", 0.1361, 0.6876, 0.9328], ["P", 0.2562, 0.9635, 0.4893], ["O", 0.0784, 0.6263, 0.4483], ["P", 0.6235, 0.5262, 0.6889], ["O", 0.7408, 0.1068, 0.1372], ["O", 0.9829, 0.0063, 0.874], ["O", 0.4331, 0.3909, 0.5157], ["P", 0.405, 0.6545, 0.3676], ["O", 0.7307, 0.706, 0.4431], ["O", 0.098, 0.589, 0.1002], ["P", 0.821, 0.5697, 0.0244], ["O", 0.2264, 0.9159, 0.3729], ["O", 0.3572, 0.8535, 0.1331], ["O", 0.5239, 0.0884, 0.7691], ["O", 0.4294, 0.7808, 0.6468], ["O", 0.9333, 0.6014, 0.9742], ["O", 0.6928, 0.2814, 0.0443], ["O", 0.5978, 0.988, 0.9391], ["Si", 0.3123, 0.3195, 0.7921], ["O", 0.8478, 0.3229, 0.8699], ["O", 0.0936, 0.8512, 0.7961], ["O", 0.3602, 0.0179, 0.4936], ["Si", 0.1834, 0.7945, 0.8746], ["O", 0.204, 0.3421, 0.8622], ["Si", 0.8815, 0.1241, 0.5958], ["P", 0.6132, 0.3333, 0.1392], ["O", 0.6029, 0.2825, 0.4626], ["O", 0.6869, 0.2234, 0.7539], ["O", 0.6208, 0.4441, 0.5762], ["O", 0.6713, 0.1171, 0.3482], ["O", 0.8235, 0.6175, 0.1461], ["O", 0.4305, 0.5411, 0.3479], ["O", 0.9848, 0.7412, 0.1336], ["O", 0.9369, 0.6514, 0.3065], ["Si", 0.0752, 0.0842, 0.8256]]}, "structure_after_r2scan": {"lattice_angstrom": [[13.341, 0.751, 0.253], [0.751, 12.015, 0.39], [0.253, 0.39, 11.818]], "sites_fractional": [["O", 0.3568, 0.3535, 0.9111], ["O", 0.9951, 0.3633, 0.9883], ["O", 0.285, 0.6633, 0.3683], ["O", 0.0673, 0.8139, 0.3504], ["P", 0.0928, 0.9352, 0.3005], ["O", 0.5356, 0.2394, 0.6711], ["O", 0.1248, 0.9105, 0.1758], ["P", 0.2278, 0.5214, 0.1473], ["Si", 0.8747, 0.3677, 0.9913], ["P", 0.4495, 0.6783, 0.563], ["O", 0.2008, 0.8639, 0.9691], ["P", 0.0098, 0.72, 0.4081], ["Si", 0.3383, 0.469, 0.5865], ["O", 0.2684, 0.6441, 0.141], ["P", 0.8088, 0.816, 0.4912], ["O", 0.2387, 0.8919, 0.5612], ["P", 0.0964, 0.1588, 0.5777], ["Si", 0.7986, 0.2276, 0.8223], ["Si", 0.0947, 0.2918, 0.9402], ["P", 0.9349, 0.7326, 0.1855], ["O", 0.1483, 0.0753, 0.4897], ["O", 0.1824, 0.5197, 0.2754], ["O", 0.8034, 0.1392, 0.9392], ["O", 0.8974, 0.8501, 0.1852], ["Si", 0.3156, 0.0747, 0.7969], ["Si", 0.3213, 0.8722, 0.6625], ["O", 0.6262, 0.3685, 0.2143], ["O", 0.7928, 0.2138, 0.5149], ["O", 0.7968, 0.6863, 0.9378], ["O", 0.2464, 0.0407, 0.0716], ["O", 0.3659, 0.6013, 0.5901], ["P", 0.8225, 0.9443, 0.6922], ["O", 0.2515, 0.4812, 0.493], ["O", 0.0171, 0.0272, 0.3225], ["O", 0.7377, 0.0128, 0.7525], ["O", 0.9983, 0.7842, 0.956], ["Si", 0.4148, 0.2735, 0.0067], ["Si", 0.6879, 0.1734, 0.4736], ["O", 0.8836, 0.0197, 0.6099], ["O", 0.4916, 0.1827, 0.9389], ["O", 0.7903, 0.8499, 0.6253], ["O", 0.8795, 0.197, 0.7206], ["O", 0.3461, 0.994, 0.6925], ["O", 0.9441, 0.7517, 0.5094], ["O", 0.2926, 0.4262, 0.7047], ["P", 0.3626, 0.7123, 0.1159], ["O", 0.5709, 0.1709, 0.1963], ["O", 0.416, 0.6958, 0.0087], ["O", 0.8444, 0.2657, 0.0842], ["O", 0.6752, 0.536, 0.7519], ["O", 0.34, 0.1999, 0.0843], ["O", 0.1567, 0.2299, 0.0462], ["O", 0.3946, 0.0292, 0.8953], ["Si", 0.9954, 0.8758, 0.8543], ["O", 0.5518, 0.6277, 0.6015], ["O", 0.1508, 0.2525, 0.598], ["O", 0.8288, 0.4886, 0.0338], ["O", 0.4892, 0.3343, 0.0809], ["O", 0.8953, 0.883, 0.7794], ["O", 0.6268, 0.9495, 0.2629], ["O", 0.4842, 0.4933, 0.7545], ["P", 0.5433, 0.3304, 0.5779], ["P", 0.2369, 0.1599, 0.123], ["O", 0.9882, 0.1869, 0.5299], ["P", 0.5065, 0.0555, 0.913], ["O", 0.2039, 0.0504, 0.8421], ["O", 0.0761, 0.0776, 0.6839], ["O", 0.8235, 0.9168, 0.4206], ["O", 0.4518, 0.7045, 0.4304], ["O", 0.3053, 0.4279, 0.1318], ["O", 0.4294, 0.6852, 0.2265], ["O", 0.0501, 0.2033, 0.8653], ["O", 0.2874, 0.7963, 0.7713], ["O", 0.3138, 0.2077, 0.7699], ["Si", 0.0676, 0.6575, 0.0035], ["Si", 0.2057, 0.5677, 0.3943], ["Si", 0.2215, 0.9136, 0.0863], ["Si", 0.6325, 0.1261, 0.7123], ["O", 0.6536, 0.0928, 0.5801], ["O", 0.2109, 0.1583, 0.2433], ["P", 0.7681, 0.1837, 0.0564], ["Si", 0.6586, 0.0658, 0.2473], ["O", 0.1654, 0.6709, 0.9135], ["P", 0.2415, 0.9878, 0.4609], ["O", 0.097, 0.6291, 0.4444], ["P", 0.5822, 0.5161, 0.7026], ["O", 0.7578, 0.0927, 0.147], ["O", 0.0091, 0.0029, 0.8853], ["O", 0.4357, 0.3827, 0.549], ["P", 0.4024, 0.6296, 0.3448], ["O", 0.7558, 0.7196, 0.4786], ["O", 0.1396, 0.5355, 0.0687], ["P", 0.8616, 0.6101, 0.0095], ["O", 0.1999, 0.9313, 0.3578], ["O", 0.3158, 0.8338, 0.142], ["O", 0.5509, 0.0593, 0.7875], ["O", 0.4205, 0.7929, 0.6114], ["O", 0.9759, 0.5843, 0.972], ["O", 0.6655, 0.2576, 0.0367], ["O", 0.5623, 0.9808, 0.9948], ["Si", 0.2843, 0.3357, 0.8098], ["O", 0.8264, 0.3413, 0.8735], ["O", 0.099, 0.8443, 0.7788], ["O", 0.3396, 0.0257, 0.4409], ["Si", 0.1914, 0.7908, 0.8588], ["O", 0.1693, 0.3585, 0.8593], ["Si", 0.8827, 0.157, 0.5918], ["P", 0.5863, 0.2896, 0.146], ["O", 0.5972, 0.282, 0.4713], ["O", 0.6901, 0.2201, 0.7725], ["O", 0.6087, 0.4227, 0.6048], ["O", 0.7008, 0.1281, 0.3527], ["O", 0.8677, 0.6476, 0.1387], ["O", 0.4339, 0.5106, 0.3616], ["O", 0.0439, 0.6987, 0.1375], ["O", 0.9494, 0.6748, 0.3157], ["Si", 0.0852, 0.0824, 0.8211]]}, "run_times": ["r²SCAN and HSE06 on the channel's crystal in our DFT code (8 atoms): 26 s on 16 vCPUs (Intel Xeon).", "melt, quench and vibrations of the glass with PET-MAD, 6 runs (117 atoms): 1,514 to 3,008 s each on 4 vCPUs (AMD EPYC, Intel Xeon).", "r²SCAN relaxation of the glass in our DFT code, 6 runs (117 atoms): 183 to 1,057 s each on 16 vCPUs (AMD EPYC).", "levels of the glass in our DFT code, once with HSE06 and twice with dielectric-dependent PBE0, 6 runs (117 atoms): 254 to 480 s each on 16 vCPUs (AMD EPYC).", "melt and quench of the insulator on the channel with PET-MAD, 10 runs (234 atoms): 534 to 1,705 s each on 16 vCPUs (AMD EPYC, Intel Xeon).", "r²SCAN relaxation of the stack in our DFT code, 10 runs (234 atoms): 142 to 452 s each on 16 vCPUs (AMD EPYC, Intel Xeon)."]}